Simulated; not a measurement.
{"formula": "KNO2", "space_group": "P2_1/c", "property": "lattice thermal conductivity", "of": {"temperature_K": 300}, "method": {"name": "the phonons' Boltzmann equation with three-phonon, four-phonon and isotope scattering, and wave-like tunnelling between branches, on forces from r²SCAN", "program": "The DFT code, phono3py 4.13 and FourPhonon 1.3, with our own scripts for the force constants", "known_error": "In our tests near 300 K, some in PBEsol, crystals that were too anharmonic for this method or had imaginary modes came out at 0.3 to 4 times the measured value."}, "notes": ["The crystal is taken as perfectly ordered, and any mixing of its elements on one kind of site, as in a solid solution, would usually lower the conductivity, and greatly if their masses differ widely.", "An element's sites are numbered in the order in which the structure lists them.", "Wavevectors q are in the reciprocal axes of the conventional cell.", "The remaining notes are on the crystal's structure and ground state.", "The gap in r²SCAN is typically 20 to 30% too narrow, by our tests."], "caution": "Some of these results are doubtful; see the notes after them.", "structure": {"cell": {"a": 4.384, "b": 9.725, "c": 6.925, "beta": 107.47}, "sites": [["K", "4e", 0.0842, 0.1384, 0.285], ["N", "4e", 0.4275, 0.5909, 0.6806], ["O", "4e", 0.2965, 0.0888, 0.6953], ["O", "4e", 0.3461, 0.7029, 0.5892]], "relaxed_in": "r²SCAN", "starting_structure": "a calculated one from the Materials Project"}, "values": {"conductivity_W_per_m_K": null}, "ground_state": {"method": "r²SCAN", "program": "dft", "energy_above_hull_meV_per_atom": 16, "magnetic_order": "none"}, "notes_on_the_results": {"notes": ["The conductivity isn't settled, since at 300 K the calculated widths of its phonons are on average 96.3% of their frequencies, counting none as over 100%, and we trust this perturbation theory only up to 8%. Without four-phonon scattering, whose calculated rates are unsure once they are so high, the mean width would be 14.2%. The fitted force constants give no imaginary phonon.", "The solution itself came to 2.57 W/(m K), as a mean over directions. That and the figures below may be far off, and count as no values. In our tests, crystals that were too anharmonic mostly came out at 0.4 to 0.9 times their measured conductivities, but CuI at 4 times. The force constants were fitted to the forces in 86 randomly displaced supercells, with Born charges found by perturbation theory with r²SCAN.", "By direction, the solution came to 2.41 W/(m K) along a, 2.55 along b and 1.39 along c, and its principal values are 0.24, 2.55 and 4.93. The lowest lies 30° from c.", "The heat capacity is 1.80 MJ/(m³ K). In displacements as large as classical thermal motion's, the cubic forces are 20% of the harmonic ones. The strongest bonds set that figure, which says little of a loosely held atom. Over all the modes, most of which carry little heat, the phonons' widths are on average 96.3% of their frequencies, and would be 14.2% without four-phonon scattering. Four-phonon collisions make 94% of the scattering of those that carry the heat.", "Half of the heat is carried by phonons below 25 cm⁻¹, and nine tenths below 125, in a spectrum that reaches 1357 and whose widest gap runs from 227 to 820. Half is carried by free paths of over 0.32 nm, in modes that hold 0.45% of the heat capacity. Half is carried by phonons that are faster than 1.9 km/s, and half by those that live longer than 0.16 ps. These medians follow whichever modes still carry the heat, so more scattering can raise them. Those figures are of the mean over directions. In the worst one, half of the heat is carried by modes that hold 0.22% of the heat capacity, and the carriers' velocities have a median component that way of 1.2 km/s, and their lifetimes a median of 0.20 ps. In the best, those are 0.48%, 1.3 km/s and 0.08 ps.", "By frequency, in steps of 20 cm⁻¹ from zero, the shares of the heat are 39, 30, 6, 3, 3, 7, 5 and 3%, with 3% above 160. By branch, counted from the lowest at each wavevector, the first 6 carry 31, 29, 12, 2, 2 and 1%, and the other 42 together 24%.", "These are the 8 modes with the largest shares of the heat on this mesh of 455 wavevectors, each with its number of equivalent wavevectors, its frequency, speed and lifetime, and their joint share: branch 1 at q = (0, 1/5, 0), ×2, 14 cm⁻¹, 1.9 km/s, 1.8 ps, 6.4%; branch 2 at q = (0, 0, 1/7), ×2, 11 cm⁻¹, 1.5 km/s, 1.9 ps, 4.0%; branch 1 at q = (1/13, 1/5, −1/7), ×4, 9 cm⁻¹, 1.6 km/s, 0.88 ps, 3.5%; branch 2 at q = (1/13, 1/5, −1/7), ×4, 18 cm⁻¹, 2.2 km/s, 0.45 ps, 3.4%; branch 3 at q = (0, 0, 1/7), ×2, 25 cm⁻¹, 3.6 km/s, 0.22 ps, 2.7%; branch 2 at q = (1/13, 0, −1/7), ×2, 18 cm⁻¹, 2.5 km/s, 0.43 ps, 2.5%; branch 3 at q = (0, 1/5, 1/7), ×4, 34 cm⁻¹, 3.1 km/s, 0.16 ps, 2.5%; branch 2 at q = (1/13, 0, 0), ×2, 16 cm⁻¹, 2.7 km/s, 0.43 ps, 2.3%. The modes nearest Γ also stand for the longer waves that the mesh misses, so their shares, and those of the lowest frequencies, depend on the mesh. The four-phonon rates are sampled at random, so the lifetime and share of a mode that is scattered mostly that way can be far off.", "It would be 15% higher without four-phonon scattering, the same with one isotope of each element, and the same by relaxation times. Tunnelling between modes gives 99% of it, or 2.6 W/(m K), which is left out of the shares of the heat above. In grains of 100 nm, whose walls scatter every phonon, it is 2.57 W/(m K), or 100% as much. That includes 2.6 W/(m K) of tunnelling, which was calculated again with the walls' scattering added to the modes' widths. Of the heat in those grains, tunnelling aside, half is carried below 25 cm⁻¹ and nine tenths below 126, and the lowest three branches carry 71%. With tunnelling, the conductivity within such a grain is 2.41 W/(m K) along a, 2.55 along b and 1.39 along c. Tunnelling isn't calculated again for the mean values without four-phonon scattering and with one isotope of each element, but is held at 2.6 W/(m K).", "By the fitted force constants, the lowest optical mode at Γ is 51 cm⁻¹, moving the atoms mostly along a, with 54% of its kinetic energy on K, 35% on O (33% on O2) and 10% on N; and the lowest mode of the waves that double the cell, at q = (1/2, 0, 0), is 28 cm⁻¹, with 56% of its kinetic energy on O (31% on O1 and 26% on O2), 23% on N and 21% on K. Under 40 cm⁻¹ the fit can be off by tens of cm⁻¹, and can hide a weak instability. A mode can be low because its atoms are heavy, so these shares needn't show which atom is held most loosely.", "At 300 K its phonons are strongly damped. Heat then also shifts their frequencies, which is left out, and can change the value by a third or more. The widths and the four-phonon share may be too high, and the conductivity too low, since the crystal has stiff bonds, with phonons up to 1357 cm⁻¹, and where such bonds swing, as in a molecular ion, this method can overstate four-phonon scattering.", "In its harmonic spectrum, by frozen waves, a mode at Γ or on the zone's boundary is too soft, beside the calculation's noise, to be sure of its frequency or that it's real."]}, "run_times": {"this_property": ["Drawing of randomly displaced supercells: 2 s on 4 vCPUs (AMD EPYC).", "r²SCAN single point, 58 runs: from 6 s (80 atoms, 4 k-points) to 18 s (80 atoms, 2×2×2 k-mesh) on 16 vCPUs (AMD EPYC), summing to 8.5 min.", "r²SCAN single point, 32 runs: from 10 s (80 atoms, 1 k-point) to 19 s (80 atoms, 2 k-points) on 4 vCPUs (AMD EPYC), summing to 7.0 min.", "r²SCAN DFPT permittivity and Born charges with their ground state (16 atoms, 40 k-points, further k-points of its own for the field's response): 12 s on 16 vCPUs (AMD EPYC).", "phono3py and FourPhonon, phonon Boltzmann transport with three-phonon scattering and randomly sampled four-phonon processes, after a fit of force constants to given forces (16 atoms, 455 three-phonon q-points): 12 min on 16 vCPUs (AMD EPYC).", "Together these used 5.9 vCPU-hours."]}}